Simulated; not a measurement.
{"formula": "Ca2HgF6", "space_group": "Immm", "property": "band gap", "method": {"name": "HSE06, without phonons or spin–orbit coupling, but for the values that name the coupling", "program": "dft"}, "notes": ["The change that spin–orbit coupling makes to the gap is from HSE06 made self-consistent with it.", "Coordinates of k are in the reciprocal axes of the conventional cell."], "structure": {"cell": {"a": 3.866, "b": 5.486, "c": 11.645}, "sites": [["Ca", "4i", 0, 0, 0.3325], ["Hg", "2a", 0, 0, 0], ["F", "4h", 0, 0.243, 0.5], ["F", "8l", 0, 0.2531, 0.1691]], "relaxed_in": "r²SCAN", "starting_structure": "a calculated one from the Alexandria database"}, "values": {"band_gap_eV": 5.09, "gap_type": "indirect, but nearly direct", "valence_top_at": "zone-boundary point k = (0, 0, 1)", "conduction_bottom_at": "Γ", "least_direct_gap_eV": 5.1, "least_direct_gap_at": "Γ", "band_gap_with_spin_orbit_eV": 4.91, "gap_type_with_spin_orbit": "indirect", "least_direct_gap_with_spin_orbit_eV": 4.94}, "ground_state": {"method": "r²SCAN", "program": "dft", "energy_above_hull_meV_per_atom": 1, "band_gap_eV": 3.68, "band_gap_with_spin_orbit_eV": 3.5, "magnetic_order": "none"}, "notes_on_the_results": {"on_the_method": {"known_error": "In our tests on ten ionic halides to which it gave 4 to 6 eV, HSE06 was 1.1 to 2.6 eV narrower than the measured band gap."}}, "run_times": {"this_property": ["HSE06 single point with band energies (9 atoms, 48 k-points, bands at 4 k-points): 11 s on 16 vCPUs (Intel Xeon).", "HSE06 single point (9 atoms, 36 k-points): 5 s on 16 vCPUs (AMD EPYC).", "HSE06+SOC single point (9 atoms, 36 k-points): 77 s on 16 vCPUs (Intel Xeon).", "Together these used 25 vCPU-minutes."]}}